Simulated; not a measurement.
{"formula": "InSiAs", "space_group": "Imm2", "property": "refractive index and optical absorption", "method": {"name": "r²SCAN+rVV10 by independent particles, moved to HSE06's gap, without excitons, local fields, phonons or spin–orbit coupling", "program": "dft", "known_error": "In our tests on 54 crystals with direct gaps over 1.2 eV, it missed the refractive index measured below the gap by 3% on average, while Abbe numbers were about a quarter too high, and absorption near the edge was often only half the measured."}, "notes": ["The onsets share the error of HSE06's gap. In our tests on 150 semiconductors to which it gave 1 to 4 eV, HSE06 missed the measured gap by 0.3 eV on average, and was up to about 1 eV too narrow in ionic ones."], "caution": "Some of these results are doubtful; see the notes after them.", "values": {"refractive_index_at_long_wavelengths": 3.42, "electronic_permittivity": 11.7, "refractive_index_at_589_nm": 4.3, "refractive_index_at_589_nm_by_polarisation": {"along a": 4.04, "along b": 4.57, "along c": 4.29}, "birefringence_at_long_wavelengths": 0.201, "birefringence_at_589_nm": 0.532, "abbe_number": null, "onset_of_direct_absorption_at_1_per_μm_eV": 1.53, "onset_above_band_gap_eV": 0.35, "onset_of_direct_absorption_at_10_per_μm_eV": 2.19, "direct_absorption_at_589_nm_per_μm": 7.6, "efficiency_of_an_ideal_solar_cell_0.5_μm_thick_by_direct_absorption_percent": 24.3}, "structure": {"cell": {"a": 4.079, "b": 12.426, "c": 5.942}, "sites": [["In", "4d", 0, 0.1576, 0], ["Si", "2a", 0, 0, 0.2834], ["Si", "2b", 0, 0.5, 0.9952], ["As", "4d", 0, 0.3431, 0.2215]], "relaxed_in": "r²SCAN+rVV10", "starting_structure": "a calculated one from the Alexandria database"}, "ground_state": {"method": "r²SCAN+rVV10", "program": "dft", "energy_above_hull_meV_per_atom": 93, "magnetic_order": "none"}, "notes_on_the_results": {"notes": ["Every transition is moved up by 0.32 eV, which makes the least direct gap 1.24 eV, as in HSE06. The band gap in HSE06 is 1.17 eV, and without phonons nothing is absorbed between the two.", "The transition across r²SCAN+rVV10's least direct gap, at Γ, is allowed: its Kane energy 2|p|²/m is 3.76 eV, as a mean over polarisations (11 along a, 0.00 along b and 0.00 along c).", "Some polarisation reaches 1 per μm at 1.33 eV, and at 1.56 eV all of them do, a spread of 0.23 eV. By axis, it is first reached at 1.33 eV along a, 1.54 eV along b and 1.56 eV along c.", "Up to 8 eV, the mean ε₂, smoothed, has peaks of 13 at 2.8 eV and 21 at 4.2 eV.", "Light of 589 nm lies above the direct gap, so the index there is the real part of a complex one, which we haven't tested and which can change fast with the wavelength. The mean index rises by 0.4119 from 656 to 486 nm, for an Abbe number of 8.0, which doesn't count, since the crystal absorbs at or near those wavelengths.", "Sunlight (AM1.5G) offers 41.4 mA/cm² above the band gap of 1.17 eV, of which a film 500 nm thick on a mirror, with no reflection at its front, absorbs 30.4 by direct transitions. With only the radiative loss of a perfect absorber with that gap, a film's efficiency would be 24.3%.", "The remaining notes are on the crystal's structure and ground state.", "At its size, the gap in r²SCAN+rVV10 is typically 20 to 40% too narrow, by our tests, and can be under half the real one."]}, "run_times": {"this_property": ["HSE06 single point with band energies (6 atoms, 135 k-points, bands at 5 k-points): 54 s on 16 vCPUs (Intel Xeon).", "r²SCAN+rVV10 single point with independent-particle optics, 2 runs (6 atoms, 192 k-points): 25 s (1 k-point for the optics, 10 empty bands) and 3.6 min (29 empty bands) on 4 vCPUs (AMD EPYC).", "Together these used 30 vCPU-minutes."]}}